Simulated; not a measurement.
{"formula": "C8H20N2O2Sn", "space_group": "Aea2", "property": "band gap", "method": {"name": "HSE06, without phonons or spin–orbit coupling, but for the values that name the coupling", "program": "dft", "known_error": "In our tests on crystals of molecules or rare-gas atoms, HSE06's gap was 2 to 4.6 eV narrower than our G₀W₀'s and 3.8 narrower than one measured band gap, though 0.3 above one edge of absorption."}, "notes": ["The change that spin–orbit coupling makes to the gap is from HSE06 made self-consistent with it.", "Coordinates of k are in the reciprocal axes of the conventional cell."], "structure": {"cell": {"a": 11.47, "b": 10.006, "c": 9.951}, "sites": [["N", "8b", 0.0893, 0.2112, 0], ["H", "8b", 0.0298, 0.1476, 0.4261], ["H", "8b", 0.0619, 0.212, 0.5881], ["H", "8b", 0.0527, 0.4073, 0.0672], ["H", "8b", 0.0751, 0.1665, 0.2025], ["H", "8b", 0.1327, 0.2807, 0.8073], ["H", "8b", 0.208, 0.2488, 0.1581], ["H", "8b", 0.2345, 0.0057, 0.2142], ["H", "8b", 0.2341, 0.3281, 0.936], ["H", "8b", 0.2305, 0.1618, 0.8749], ["H", "8b", 0.2209, 0.0429, 0.5494], ["Sn", "4a", 0, 0, 0.9262], ["C", "8b", 0.0079, 0.3216, 0.022], ["C", "8b", 0.1446, 0.1722, 0.1276], ["C", "8b", 0.1768, 0.2484, 0.899], ["C", "8b", 0.2013, 0.0352, 0.1145], ["O", "8b", 0.123, 0.4396, 0.5672]], "relaxed_in": "r²SCAN+rVV10", "starting_structure": "a measured one from the Crystallography Open Database"}, "values": {"band_gap_eV": 4.61, "gap_type": "indirect", "valence_top_at": "Γ", "conduction_bottom_at": "zone-boundary point k = (0, 1, 0)", "least_direct_gap_eV": 4.88, "least_direct_gap_at": "zone-boundary point k = (0, 1, 0)", "band_gap_with_spin_orbit_eV": 4.6, "least_direct_gap_with_spin_orbit_eV": 4.87}, "ground_state": {"method": "r²SCAN+rVV10", "program": "dft", "energy_above_hull_meV_per_atom": 153, "band_gap_eV": 3.86, "band_gap_with_spin_orbit_eV": 3.85, "magnetic_order": "none"}, "run_times": {"this_property": ["HSE06 single point with band energies (66 atoms, 8 k-points, bands at 3 k-points): 45 s on 16 vCPUs (Intel Xeon).", "HSE06 single point (66 atoms, 8 k-points): 15 s on 16 vCPUs (Intel Xeon).", "HSE06+SOC single point (66 atoms, 8 k-points): 4.7 min on 16 vCPUs (Intel Xeon).", "Together these used 91 vCPU-minutes."]}}